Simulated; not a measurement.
{"formula": "Ca2TiSnSi2O10", "space_group": "P-1", "property": "point defect", "of": {"defect": "La on Ca's site"}, "method": {"name": "HSE06 supercell at one k-point, with the atoms held where r²SCAN left them after a search in PBEsol, and corrected for its size", "program": "VASP 6.6.1, with our DFT code for the band gap and the permittivities, and pydefect 0.10.1 for the correction"}, "notes": ["Charges from +1 to −1 were calculated, in a supercell of 80 atoms whose images lie 10.1 Å apart. There, at one mean-value k-point, away from Γ, VASP relaxed ten defect structures with PBEsol, and then, with r²SCAN, the best at each charge that the defect held. A relaxation stops, often at its first step in the second functional, once it is predicted to gain under 4 meV more in the first or 8 meV in the second, and that gain is counted. One that runs out of steps may have up to 50 meV left. The size correction (after Kumagai and Oba) uses a static permittivity of 11 to 21 by axis.", "Only the nearest neighbours are listed, so longer bonds may be left out.", "In such a compound of Ti, HSE06's gap may be too wide as well as too narrow, and the levels' depths err with it.", "The remaining notes are on the crystal's structure and ground state.", "In a wide-gap oxide of Ti, V, Nb, Ta, Mo or W, the gap in r²SCAN is typically 0 to 15% below the measured edge of absorption, by our tests."], "caution": "Some of these results are doubtful; see the notes after them.", "values": {"host_band_gap_eV": 5.05, "stable_charges": [1, 0], "further_charges_may_be_stable": true, "transition_levels": [{"charges": "+1/0", "above_valence_band_eV": 3.99, "below_conduction_band_eV": 1.05}]}, "structure": {"cell": {"a": 5.462, "b": 5.534, "c": 7.132, "alpha": 104.47, "beta": 103.35, "gamma": 106.02}, "sites": [["Ca", "2i", 0.3334, 0.6666, 0.2245], ["Ti", "1a", 0, 0, 0], ["Sn", "1b", 0, 0, 0.5], ["Si", "2i", 0.3211, 0.6837, 0.7513], ["O", "2i", 0.0799, 0.9243, 0.2405], ["O", "2i", 0.1001, 0.6843, 0.8735], ["O", "2i", 0.2682, 0.3871, 0.5994], ["O", "2i", 0.3222, 0.8879, 0.6206], ["O", "2i", 0.386, 0.2418, 0.0783]], "relaxed_in": "r²SCAN", "starting_structure": "a calculated one from the Materials Project"}, "ground_state": {"method": "r²SCAN", "program": "our DFT code", "energy_above_hull_meV_per_atom": 1, "magnetic_order": "none"}, "notes_on_the_results": {"notes": ["VASP then ran HSE06 on two of the defect's structures and on the perfect cell, with the atoms held. Those are the states that were stable in r²SCAN or might become so, with any other spin that lay lowest in PBEsol but that neither of the two could hold, and the hybrid hasn't tested any other charge. The valence-band top is the perfect cell's highest level, moved by r²SCAN's step from its k-point to the true top, and the gap of 5.0 eV is HSE06's by our DFT code. These values leave out spin–orbit coupling, which hardly changes the ground state's gap.", "As the Fermi level rises through the gap, the defect's charge goes from +1 to 0. (+1/0) lies 3.99 eV above the valence-band top and 1.05 eV below the conduction-band bottom. No negative state was found to be stable in the gap (but no starting structure put a second electron into the first one's distortion).", "Counting from the valence-band top, the study from r²SCAN's energies, in the same gap, has (+1/0) at 3.79 eV. That study's energy at a charge of 0 isn't plain r²SCAN's, whose self-interaction tends to spread a carrier. The trapped electron's energy is taken from its orbital, as calculated in the same structure without that carrier.", "At a charge of +1, it has 7 O at 2.30 to 2.77 Å, where Ca had 7 O at 2.25 to 2.81 Å. At a charge of 0, with one unpaired electron and 93% of the atoms' spin on one Ti, it has 7 O at 2.32 to 2.80 Å, where Ca had 7 O at 2.25 to 2.81 Å.", "With self-interaction taken out, the study in r²SCAN traps an electron 1.26 eV from the conduction-band bottom, at a charge of 0. Methods can differ by half an eV or more on such a carrier, even on one structure.", "Where La has a partly filled d or f shell, its levels are less sure, since its structures and spins come from semilocal functionals, and a hybrid too can misplace such a shell. At a charge of −1 the extra electrons spread widely from each of the search's usual starting structures that settled in PBEsol, whose conduction band lies too low. A DX centre isn't ruled out."], "on_the_method": {"known_error": "Twenty donors' levels were 0.13 eV from measured ones on average, but the eight deeper than 0.1 eV were 0.3 off and the worst 1.2."}}, "run_times": {"this_property": ["Our DFT code, r²SCAN single point (16 atoms, 60 k-points): 14 s on 4 vCPUs (Intel Xeon).", "Our DFT code, HSE06 single point with band energies (16 atoms, 36 k-points, bands at 6 k-points): 74 s on 16 vCPUs (AMD EPYC).", "Our DFT code, r²SCAN single point with band energies (16 atoms, 120 k-points, bands at 4 k-points): 10 s on 16 vCPUs (AMD EPYC).", "Our DFT code, r²SCAN DFPT Γ-point phonons, permittivity and Born charges with their ground state (16 atoms, 60 k-points, further k-points of its own for the field's response): 32 s on 16 vCPUs (AMD EPYC).", "pydefect, finite-size charge corrections, 17 runs: 2 to 3 s each on 4 vCPUs (AMD EPYC), summing to 45 s.", "Its runs, timed or not, include those on the perfect crystal, and the semilocal search for the defect's structures."]}}